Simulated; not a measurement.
{"formula": "Ca2BiTaO6", "space_group": "Cmc2_1", "property": "relaxed structure and formation energy", "method": {"name": "r²SCAN", "program": "dft", "known_error": "On oxides and halides in our tests, it missed measured formation enthalpies by 0.07 eV per atom and volumes by 1% on average. Its competing phases and elements may have used any of our builds. Put on one zero, their energies agreed within 0.13 meV per atom in nine of ten, but about one magnetic run in fifty ended in another state."}, "notes": ["A learned potential took the relaxation's first steps, and DFT finished it. No distortion of lower symmetry was looked for, except any that an order of spins or orbitals brings, so the crystal may be unstable against one.", "The values with spin–orbit coupling rest on a further run, with no atom moved. All the others leave it out. In our tests on four compounds of Pb, formation energies lay 0.12 eV per atom below measured enthalpies on average without the coupling, and 0.03 below with it.", "The hull is built from a list of measured and predicted phases of these elements, in the same method. Most of those were relaxed by a learned potential and then loosely by DFT, which in a few left the potential's cell as it was.", "In our tests the cohesive energies of 22 transition metals missed by 0.4 eV per atom on average, and a compound carries its elements' errors in proportion.", "Without spin–orbit coupling, which lowers free atoms of Tl, Pb, Bi and Po, the cohesive energy is too high.", "A label such as O1 counts that element's sites, in the structure's order.", "The formation energy is relative to fcc Ca, rhombohedral Bi, bcc Ta and O₂ molecules.", "With spin–orbit coupling a gap in r²SCAN is usually too narrow, so it needn't be nearer the real one than the gap without."], "structure": {"cell": {"a": 9.001, "b": 12.147, "c": 5.649}, "sites": [["Ca", "8b", 0.197, 0.1042, 0], ["Bi", "4a", 0, 0.4129, 0.0173], ["Ta", "4a", 0, 0.1863, 0.4616], ["O", "4a", 0, 0.0502, 0.3127], ["O", "4a", 0, 0.1843, 0.7918], ["O", "8b", 0.1518, 0.4943, 0.7554], ["O", "8b", 0.1644, 0.2534, 0.3316]], "relaxed_in": "r²SCAN", "before_relaxation": {"source": "a calculated one from the Open Quantum Materials Database", "space_group": "Cmc2_1", "cell": {"a": 8.923, "b": 11.853, "c": 5.629}, "sites": [["Ca", "8b", 0.1963, 0.1034, 0], ["Bi", "4a", 0, 0.4086, 0.0179], ["Ta", "4a", 0, 0.1854, 0.4645], ["O", "4a", 0, 0.0423, 0.3259], ["O", "4a", 0, 0.1938, 0.7975], ["O", "8b", 0.1547, 0.4927, 0.7576], ["O", "8b", 0.1659, 0.252, 0.3237]]}}, "values": {"formation_energy_eV_per_atom": -2.759, "energy_above_hull_meV_per_atom": 69, "cohesive_energy_eV_per_atom": 5.9, "band_gap_eV": 3.65, "gap_is_direct": false, "least_direct_gap_eV": 3.68, "density_g_per_cm3": 6.09, "volume_Å3_per_atom": 15.44, "magnetic_order": "none", "formation_energy_with_spin_orbit_eV_per_atom": -2.716, "band_gap_with_spin_orbit_eV": 3.24, "least_direct_gap_with_spin_orbit_eV": 3.27, "dimensions_of_bonding": 3, "is_polar": true, "nearest_neighbours_Å": {"Ta–O": 1.84, "Bi–O": 2.22, "Ca–O": 2.32}, "neighbours": {"Ca": "7 O at 2.32 to 2.79 Å", "Bi": "7 O (4 at 2.22 to 2.24 and 3 at 3.02 to 3.05 Å)", "Ta": "4 O (2 at 1.84, 1 at 1.85 and 1 at 1.87 Å) [TaO₄ tetrahedron, angles 102 to 116°]", "O1": "1 Ta at 1.85 Å and 4 Ca (2 at 2.59 and 2 at 2.79 Å)", "O2": "1 Ta at 1.87 Å and 2 Ca at 2.34 Å", "O3": "2 Bi at 2.22 and 2.24 Å and 2 Ca at 2.32 and 2.35 Å", "O4": "1 Ta at 1.84 Å, 2 Ca at 2.34 and 2.62 Å and 1 Bi at 3.02 Å"}, "shortest_distances_of_other_pairs_Å": {"Ca–Ta": 3.31, "Bi–Bi": 3.53, "Ca–Ca": 3.55, "Ca–Bi": 3.58, "Bi–Ta": 3.72}, "lowest_mixture_of_other_formulas": [{"formula": "Ca4Ta2O9", "space_group": "P2_1/c", "share_of_atoms": 0.562, "formation_energy_eV_per_atom": -3.342, "structure_is_from": "the Materials Project"}, {"formula": "CaBi2O4", "space_group": "C2/c", "share_of_atoms": 0.263, "formation_energy_eV_per_atom": -1.875, "structure_is_from": "the Materials Project"}, {"formula": "CaBi2Ta2O9", "space_group": "Cmc2_1", "share_of_atoms": 0.175, "formation_energy_eV_per_atom": -2.607, "structure_is_from": "the Materials Project"}], "energy_above_that_mixture_meV_per_atom": 69}, "notes_on_the_results": {"notes": ["Through its 7 O, Ca shares a face with 1 Ca, edges with 2 Ca, 3 Bi and 1 Ta, and corners with 4 Ca, 1 Bi and 3 Ta. Through its 7 O, Bi shares edges with 6 Ca, 2 Bi and 1 Ta, and corners with 2 Ca and 1 Ta. Through its 4 O, Ta shares edges with 2 Ca and 1 Bi, and corners with 6 Ca and 1 Bi.", "Another structure of this formula, one from the Materials Project in space group P2_1/m, lies 39 meV per atom above the crystal.", "No moments survive from a start with parallel spins.", "The band gap is indirect, from the zone-boundary point k = (0, 1, 0) to the zone-boundary point k = (0.5, 0.5, 0). The least direct gap lies at the zone-boundary point k = (0.5, 0.5, 0). Here k is in the reciprocal axes of the conventional cell.", "Without spin–orbit coupling, a wide gap in r²SCAN of an oxide of Bi is typically within about 10% of the measured edge of absorption."]}, "run_times": {"relaxation_and_ground_state": ["The learned potential PET-MAD, first guess at the structure, which DFT may not use (20 atoms): 18 s on 4 vCPUs (AMD EPYC).", "r²SCAN single point, 3 runs (20 atoms): from 13 s (24 k-points) to 34 s (36 k-points, spin-polarised) on 4 vCPUs (AMD EPYC), summing to 79 s.", "r²SCAN relaxation (20 atoms, 36 k-points, 6 steps): 16 s on 16 vCPUs (AMD EPYC).", "r²SCAN single point with band energies (20 atoms, 36 k-points, bands at 57 k-points): 22 s on 16 vCPUs (AMD EPYC).", "r²SCAN single point with band energies (20 atoms, 36 k-points, bands at 24 k-points): 32 s on 4 vCPUs (AMD EPYC).", "r²SCAN+SOC single point with band energies, 2 runs (20 atoms, 24 k-points): 26 s (with a search for the band edges over many further k-points) and 31 s (bands at 12 k-points) on 16 vCPUs (AMD EPYC).", "Together these used 34 vCPU-minutes."]}}